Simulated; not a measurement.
{"formula": "AuSn2SeS3", "space_group": "R-3m", "property": "Mössbauer parameters", "of": {"nucleus": "119Sn"}, "method": {"name": "r²SCAN+rVV10", "program": "dft", "known_error": "In our tests its isomer shifts missed 27 measured ones by 0.12 mm/s on average, and its splittings were typically a quarter off, and too large for tin(II)."}, "notes": ["The parameters are for atoms at rest. Velocities are for the γ ray of 23.87 keV. The splitting has the sign of eQVzz, for the excited level's tabulated quadrupole moment Q of −132 mb (Stone, IAEA, INDC(NDS)-0833, 2021). A site's number counts its element's sites in the structure's order.", "The isomer shift is against CaSnO₃ or SnO₂, from the density at the nucleus by a straight line that is fitted to the measured shifts of 27 sites. How well it ranks similar crystals hasn't been tested.", "Spin–orbit coupling is left out, which can move the gradients at and beside Au and Sn. In our tests it moved some heavy elements' by next to nothing, and Bi's in Bi₂Se₃ by over half."], "caution": "The crystal's structure or ground state is in some doubt; see the notes after the results.", "values": {"sites": {"Sn1": {"isomer_shift_mm_per_s": 4.1, "quadrupole_splitting_mm_per_s": 0.44, "Vzz_1e21_V_per_m2": -5.29, "asymmetry": 0, "Vzz_axis": "along c"}, "Sn2": {"isomer_shift_mm_per_s": 1.4, "quadrupole_splitting_mm_per_s": 0.12, "Vzz_1e21_V_per_m2": -1.42, "asymmetry": 0.2, "Vzz_axis": "at 48° to its shortest bond (to S)"}}, "mean_isomer_shift_mm_per_s": 2.07}, "structure": {"cell": {"a": 7.669, "c": 20.744}, "sites": [["Au", "6c", 0, 0, 0.4275], ["Sn", "3a", 0, 0, 0], ["Sn", "9d", 0.5, 0, 0.5], ["Se", "6c", 0, 0, 0.2448], ["S", "18h", 0.1551, 0.8449, 0.0966]], "relaxed_in": "r²SCAN+rVV10", "starting_structure": "a calculated one from the Alexandria database"}, "ground_state": {"method": "r²SCAN+rVV10", "program": "dft", "energy_above_hull_meV_per_atom": 98, "magnetic_order": "none"}, "notes_on_the_results": {"notes": ["By Löwdin's projections, Sn1's valence shell holds 1.94 s and 1.55 p electrons, of which the p orbital along the axis of Vzz holds 0.56 electrons, and the two across it 0.50 each on average; Sn2's valence shell holds 1.26 s and 1.99 p electrons, of which the p orbital along the axis of Vzz holds 0.67 electrons, and the two across it 0.66 each on average. These counts move charge from anions to cations, so they compare only between sites with like neighbours, and to about 0.03 electron. In our tests an imbalance of under 0.2 electron followed the gradient poorly. In a few test crystals an s electron was worth about +3.6 mm/s of shift, and a p electron −0.4.", "The remaining notes are on the crystal's structure and ground state.", "In r²SCAN+rVV10, a gap as narrow as this crystal's is often half the real one, or less."]}, "run_times": {"this_property": ["r²SCAN+rVV10 single point with electric field gradients, 2 runs (14 atoms): 12 s (320 k-points) and 15 s (675 k-points) on 16 vCPUs (AMD EPYC).", "r²SCAN+rVV10 single point (14 atoms, 320 k-points): 27 s on 16 vCPUs (AMD EPYC).", "Together these used 14 vCPU-minutes."]}}